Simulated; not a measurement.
{"formula": "Ba2WF8", "space_group": "C2/m", "property": "a calculation that gave no result", "of": {"calculation": "magnetocrystalline anisotropy", "settings": {"functional": "r2SCAN", "self-consistent": false}}, "method": {"name": "magnetocrystalline anisotropy, for the crystal as relaxed in r²SCAN+U (U = 3 eV on W)", "program": "dft"}, "notes": ["The remaining notes are on the crystal's structure and ground state.", "The gap in r²SCAN+U may be too narrow, but a U on Mo or W can also open a gap in a crystal that is really a metal.", "The magnetic orders were compared without spin–orbit coupling, which is strong on W, and can change which is lowest.", "r²SCAN+U can choose the wrong magnetic order, or give one to a crystal that really has none."], "caution": "The crystal's structure or ground state is in some doubt; see the notes after the results.", "structure": {"cell": {"a": 10.778, "b": 7.962, "c": 4.973, "beta": 108.92}, "sites": [["Ba", "4i", 0.3374, 0, 0.6421], ["W", "2a", 0, 0, 0], ["F", "4i", 0.1113, 0, 0.7627], ["F", "4i", 0.4109, 0, 0.1929], ["F", "8j", 0.1244, 0.1663, 0.2519]], "relaxed_in": "r²SCAN+U (U = 3 eV on W)", "starting_structure": "a calculated one from the Alexandria database"}, "ground_state": {"method": "r²SCAN+U", "program": "dft", "energy_above_hull_meV_per_atom": 28, "magnetic_order": "ferromagnetic", "kind_of_order_is_decided_in_this_method": false}, "notes_on_the_results": {"notes": ["The anisotropy is not settled, since second variation couldn't be solved, and self-consistent runs alone aren't made for an order of so low a symmetry. The finest k-mesh has 90 points, with a smearing of 0.05 eV.", "The remaining notes are on the crystal's structure and ground state.", "The magnetic order is undecided, since the lowest states are too close to rank with confidence.", "The gap depends on the order: in r²SCAN+U and on the same k-points, another state, with opposed spins and no net moment, has a gap that is 0.11 eV wider."]}, "run_times": {"this_calculation": ["r²SCAN single point with force-theorem magnetic anisotropy, stopped by an error (11 atoms, 60 k-points, spin-polarised): 22 s on 16 vCPUs (AMD EPYC).", "r²SCAN single point, 2 runs (11 atoms, spin-polarised): 47 s (90 k-points) and 60 s (60 k-points) on 4 vCPUs (AMD EPYC).", "pymatgen, Ewald sums of magnetic dipoles: 1 s on 4 vCPUs (AMD EPYC).", "Together these used 13 vCPU-minutes."]}}